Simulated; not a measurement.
{"formula": "KNa3H4", "space_group": "I4/mmm", "property": "Bader charges", "method": {"name": "r²SCAN, with Bader's analysis of the density", "program": "our DFT code", "known_error": "In our tests on over 100 crystals, our DFT code's and VASP's mean charges of an element differed by 0.01 e in the median, and by about 0.3 e at most, in perchlorates, where our DFT code's match a calculation with all the electrons."}, "notes": ["A Bader charge is not an oxidation state: in a salt it's usually smaller, and in an alloy it also counts how the atoms share the space.", "Our own script averages the atoms' charges, and gives any maximum of the density on a bond between two like atoms of a non-metal or metalloid to those atoms.", "The remaining notes are on the crystal's structure and ground state.", "The gap in r²SCAN is typically 20 to 30% too narrow, by our tests."], "values": {"mean_charges_e": {"K": 0.74, "Na": 0.84, "H": -0.81}, "mean_basin_volumes_Å3": {"K": 20.8, "Na": 10.6, "H": 19.2}}, "structure": {"cell": {"a": 5.105, "c": 9.947}, "sites": [["K", "2a", 0, 0, 0], ["Na", "2b", 0, 0, 0.5], ["Na", "4d", 0, 0.5, 0.25], ["H", "4c", 0, 0.5, 0], ["H", "4e", 0, 0, 0.2687]], "relaxed_in": "r²SCAN", "starting_structure": "a calculated one from the Alexandria database"}, "ground_state": {"method": "r²SCAN", "program": "our DFT code", "energy_above_hull_meV_per_atom": 42, "magnetic_order": "none"}, "run_times": {"this_property": ["Our DFT code, r²SCAN single point with Bader charges (8 atoms, 288 k-points): 7 s on 4 vCPUs (Intel Xeon)."]}}